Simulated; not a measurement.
{"formula": "LiCmPo2", "space_group": "R-3m", "property": "altermagnetism and spin splitting", "method": {"name": "r²SCAN+rVV10", "program": "dft", "known_error": "Its classing of a given order agreed with a second analysis for all 137 antiferromagnets in our tests, so it is as sure as the calculated order and structure."}, "notes": ["These values belong to the calculated collinear order, which may well not be the real one, and another order would have others.", "The values leave out spin–orbit coupling.", "The remaining notes are on the crystal's structure and ground state.", "Nearly all the compounds of Cm and Po from which the hull is built are copies of like elements' compounds, so a missing competing phase is likelier than usual.", "The ground state's two gaps alone don't show whether spin–orbit coupling has inverted the bands.", "Without spin–orbit coupling, the gap in r²SCAN+rVV10 of a compound of Pb, Bi or Po can be far wider than the real one, as it is in PbTe and Bi₂Te₃.", "With spin–orbit coupling a gap in r²SCAN+rVV10 is usually too narrow, unless the bands are inverted, so it needn't be nearer the real one than the gap without.", "r²SCAN+rVV10 can choose the wrong magnetic order, or give one to a crystal that really has none."], "structure": {"cell": {"a": 4.491, "c": 21.646}, "sites": [["Li", "3a", 0, 0, 0], ["Cm", "3b", 0, 0, 0.5], ["Po", "6c", 0, 0, 0.254]], "relaxed_in": "r²SCAN+rVV10", "starting_structure": "a guess, made by putting other elements into another crystal's structure, with its cell estimated from like compounds, by learned potentials and a fit to DFT's volumes"}, "values": {"is_altermagnet": false, "largest_spin_moment_within_a_sphere_μB": 6.87}, "ground_state": {"method": "r²SCAN+rVV10", "program": "dft", "energy_above_hull_meV_per_atom": 0, "magnetic_order": "antiferromagnetic"}, "notes_on_the_results": {"notes": ["In the calculated order, spins are opposed in 2/3 of the Cm–Cm pairs at 4.49 Å. The real crystal's pattern can be another.", "It isn't an altermagnet, since a translation takes one spin's atoms to the other's, which makes the two spins' bands the same at every k-point. None of the orders that were searched is one."]}}